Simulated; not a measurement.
{"formula": "GeSb4S7", "space_group": "P2_1/m", "property": "surface energy and band edges", "of": {"face": "(0 0 1)", "terminations": ["S, with Ge at 0.60 Å beneath it as cut", "S, with Sb at 0.68 Å beneath it as cut"]}, "method": {"name": "r²SCAN+rVV10 on a slab, with HSE06 for the band edges that are marked so", "program": "dft", "known_error": "In our tests on ten faces, ionisation energies were on average 0.4 eV off in HSE06 and 0.8 in r²SCAN, and up to 1.1 and 1.7 too low (MgO), and seven faces' affinities 0.3 and 0.4 eV off on average, and up to 0.9 and 1.2; the surface energy is untested."}, "notes": ["Layers, chains or molecules can stay where the learned potential left them, with forces under the limit, so the outer atoms' moves are unsure.", "The cut breaks no bond between nearest neighbours.", "The slab's two sides differ, so its energy and stress are their means, and any pair of numbers is in the order of the terminations.", "The slab is bare and stoichiometric. A learned potential (PET-OMat) chose its cut and starting positions, from which r²SCAN+rVV10 relaxed it, with its middle held. A reconstruction may have been missed.", "The values leave out spin–orbit coupling.", "The remaining notes are on the crystal's structure and ground state.", "The gap in r²SCAN+rVV10 is typically 20 to 30% too narrow, by our tests."], "caution": "The crystal's structure or ground state is in some doubt; see the notes after the results.", "values": {"mean_surface_energy_J_per_m2": 0.21, "ionisation_energy_eV": [5.64, 5.58], "electron_affinity_eV": [4.4, 4.34], "ionisation_energy_hse06_eV": [5.86, 5.79], "electron_affinity_hse06_eV": [4.23, 4.17], "mean_tensile_surface_stress_averaged_over_directions_N_per_m": 0.2, "outer_atoms_move_out_from_slab_middle_A": [{"S": 0.0}, {"S": -0.02}]}, "structure": {"cell": {"a": 11.343, "b": 3.814, "c": 13.97, "beta": 104.97}, "sites": [["Ge", "2e", 0.1377, 0.25, 0.2924], ["Sb", "2e", 0.4245, 0.25, 0.8759], ["Sb", "2e", 0.555, 0.25, 0.613], ["Sb", "2e", 0.8378, 0.25, 0.0272], ["Sb", "2e", 0.8479, 0.25, 0.4515], ["S", "2e", 0.0099, 0.25, 0.6088], ["S", "2e", 0.026, 0.25, 0.8923], ["S", "2e", 0.261, 0.25, 0.4617], ["S", "2e", 0.3926, 0.25, 0.0434], ["S", "2e", 0.5409, 0.25, 0.3172], ["S", "2e", 0.7386, 0.25, 0.7524], ["S", "2e", 0.7467, 0.25, 0.1744]], "relaxed_in": "r²SCAN+rVV10", "starting_structure": "a guess, made by putting other elements into another crystal's structure, and relaxing or resizing it with learned potentials", "slab": {"atoms": 48, "thickness_A": 27.0, "surface_cell": {"a": 3.81, "b": 11.34, "gamma": 90.0}}}, "ground_state": {"method": "r²SCAN+rVV10", "program": "dft", "energy_above_hull_meV_per_atom": 25, "magnetic_order": "none"}, "notes_on_the_results": {"notes": ["The remaining notes are on the crystal's structure and ground state.", "Learned potentials relaxed some other structures of this formula and put them higher, and DFT didn't calculate them, so one may still be lower."]}, "run_times": {"this_property": ["The learned potential PET-OMat, first guess at the structure, which DFT may not use (24 atoms): 10 s on 4 vCPUs (AMD EPYC).", "The learned potential PET-OMat, screening and relaxations of candidate slabs, 3 runs (at most 128 atoms): from 2.1 min (1 face) to 8.4 min (13 faces) on 16 vCPUs (AMD EPYC), summing to 13 min.", "r²SCAN+rVV10 single point, 12 runs: from 6 s (24 atoms, 24 k-points) to 2.7 min (120 atoms, 6 k-points, cell with vacuum) on 16 vCPUs, summing to 7.6 min.", "r²SCAN+rVV10 single point (24 atoms, 8 k-points, cell with vacuum): 19 s on 4 vCPUs (AMD EPYC).", "r²SCAN+rVV10 relaxation in a fixed cell, 6 runs (cell with vacuum): from 21 s (48 atoms, 5 k-points, 8 steps) to 3.3 min (72 atoms, 5 k-points, 10 steps) on 16 vCPUs, summing to 7.7 min.", "r²SCAN+rVV10 single point with band energies, 4 runs: from 6 s (24 atoms, 30 k-points, bands at 1 k-point) to 5.4 min (120 atoms, 6 k-points, bands at 15 k-points, cell with vacuum) on 16 vCPUs, summing to 7.6 min.", "r²SCAN+rVV10 single point with band energies (24 atoms, 18 k-points, bands at 1 k-point): 28 s on 4 vCPUs (Intel Xeon).", "HSE06 single point with band energies (24 atoms, 30 k-points, bands at 4 k-points): 39 s on 32 vCPUs (AMD EPYC).", "HSE06 single point, 3 runs (cell with vacuum): from 59 s (48 atoms, 4 k-points) to 13 min (72 atoms, 4 k-points) on 16 vCPUs, summing to 15 min.", "Together these used 14 vCPU-hours.", "These runs were for 3 cuts of its faces together."]}}